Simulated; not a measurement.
{"formula": "CaAlAsO", "space_group": "P6_3mc", "property": "infrared spectrum", "method": {"name": "r²SCAN, from the harmonic vibrations at Γ and the Born charges", "program": "dft", "known_error": "In our tests of r²SCAN on 200 measured infrared and Raman lines of 41 crystals, half of the frequencies were within 1.6% and nine in ten within 7%, soft ones worst, but no intensity was compared with a measurement."}, "notes": ["By symmetry, the optical modes are 4E2, seen in Raman spectra alone; 3A1 + 3E1, seen in both Raman and infrared spectra; and 4B1, seen in neither.", "Only a few kinds of bond are examined in naming a mode's motion, so it may also stretch others.", "The lines are at their harmonic, transverse frequencies. Stability away from Γ wasn't calculated. Intensities are areas, averaged over directions and for a mole of the formula as it's written. A relative one has the largest as 100, and is null where symmetry forbids the line. Brackets give the direction of the field that is absorbed. Only the main shares of the kinetic energy are given.", "The remaining notes are on the crystal's structure and ground state.", "The gap in r²SCAN is typically 20 to 30% too narrow, by our tests."], "values": {"infrared_active_lines": 6, "strongest_line_cm-1": 358, "its_intensity_km_per_mol": 1195, "total_intensity_km_per_mol": 2479, "highest_polar_longitudinal_frequency_cm-1": 794, "lines": [{"frequency_cm-1": 77, "symmetry": "E2", "relative_intensity": null, "raman_active": true, "kinetic_energy": "As 58%, Al 20%"}, {"frequency_cm-1": 122, "symmetry": "E2", "relative_intensity": null, "raman_active": true, "kinetic_energy": "Ca 69%, As 19%"}, {"frequency_cm-1": 129, "symmetry": "B1", "relative_intensity": null, "raman_active": false, "kinetic_energy": "As 75%, Al 16%"}, {"frequency_cm-1": 144, "symmetry": "E1 (⊥ c)", "relative_intensity": 7, "raman_active": true, "kinetic_energy": "Ca 59%, As 30%"}, {"frequency_cm-1": 176, "symmetry": "A1 (∥ c)", "relative_intensity": 18, "raman_active": true, "kinetic_energy": "Ca 63%, As 37%"}, {"frequency_cm-1": 197, "symmetry": "B1", "relative_intensity": null, "raman_active": false, "kinetic_energy": "Ca 73%"}, {"frequency_cm-1": 304, "symmetry": "E1 (⊥ c)", "relative_intensity": 24, "raman_active": true, "kinetic_energy": "O 71%"}, {"frequency_cm-1": 305, "symmetry": "E2", "relative_intensity": null, "raman_active": true, "kinetic_energy": "O 65%, Ca 15%", "motion": "shifts AlO groups"}, {"frequency_cm-1": 320, "symmetry": "A1 (∥ c)", "relative_intensity": 6, "raman_active": true, "kinetic_energy": "Al 44%, O 28%, As 16%", "motion": "shifts AlO groups"}, {"frequency_cm-1": 335, "symmetry": "B1", "relative_intensity": null, "raman_active": false, "kinetic_energy": "Al 45%, Ca 24%, O 19%", "motion": "shifts AlO groups"}, {"frequency_cm-1": 358, "symmetry": "E1 (⊥ c)", "relative_intensity": 100, "raman_active": true, "kinetic_energy": "Al 71%, As 15%", "motion": "turns AlO groups"}, {"frequency_cm-1": 361, "symmetry": "E2", "relative_intensity": null, "raman_active": true, "kinetic_energy": "Al 66%, O 18%", "motion": "turns AlO groups"}, {"frequency_cm-1": 729, "symmetry": "A1 (∥ c)", "relative_intensity": 52, "raman_active": true, "kinetic_energy": "O 61%, Al 38%", "motion": "stretches Al–O"}, {"frequency_cm-1": 795, "symmetry": "B1", "relative_intensity": null, "raman_active": false, "kinetic_energy": "O 66%, Al 33%", "motion": "stretches Al–O"}]}, "structure": {"cell": {"a": 3.898, "c": 11.277}, "sites": [["Ca", "2b", "1/3", "2/3", 0], ["Al", "2a", 0, 0, 0.2195], ["As", "2b", "1/3", "2/3", 0.3025], ["O", "2a", 0, 0, 0.0642]], "relaxed_in": "r²SCAN", "starting_structure": "a calculated one from the Alexandria database"}, "ground_state": {"method": "r²SCAN", "program": "dft", "energy_above_hull_meV_per_atom": 44, "magnetic_order": "none"}, "notes_on_the_results": {"notes": ["The Born charges, as means over directions and each element's atoms, are 2.50 for Ca, 2.34 for Al, −2.34 for As and −2.50 for O. A line's dipole needn't follow from the mean Born charges, since their principal values run from 1.70 to 2.66 for Al and from −2.75 to −1.52 for As."]}, "run_times": {"this_property": ["r²SCAN DFPT Γ-point phonons, permittivity and Born charges with their ground state (8 atoms, 147 k-points, 484-point k-mesh for the density and further k-points of its own for the field's response): 39 s on 16 vCPUs (AMD EPYC)."]}}